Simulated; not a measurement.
{"formula": "NbSi2", "space_group": "P6_222", "property": "relaxed structure and ground state", "method": {"name": "BLYP", "program": "dft", "in_general": "The crystal is relaxed with density functional theory in a plane-wave PAW code, using BLYP, a GGA functional, with spin. DFT starts from a learned potential's guess (PET-MAD or PET-OMat) where that lies near the starting structure, and from the starting structure too where the guess goes far. A few collinear magnetic orders are tried wherever a moment survives, and the relaxation keeps the starting symmetry unless such an order lowers it. All this is at 0 K, for perfectly ordered crystals, without zero-point energy, spin–orbit coupling, a Hubbard U or long-range dispersion forces."}, "values": {"volume_Å3_per_atom": 15.5, "density_g_per_cm3": 5.33, "formation_energy_eV_per_atom": -0.215, "band_gap_eV": 0.0, "magnetic_order": "none"}, "structure": {"cell": {"a": 4.91, "c": 6.678}, "sites": [["Nb", "3c", 0.5, 0, 0], ["Si", "6i", 0.159, 0.318, 0]], "relaxed_in": "BLYP", "starting_structure": "a measured one from the Crystallography Open Database", "before_relaxation": {"space_group": "P6_222", "cell": {"a": 4.797, "c": 6.592}, "sites": [["Nb", "3c", 0.5, 0, 0], ["Si", "6i", 0.1593, 0.3186, 0]]}}, "measured": ["Measured at an unlisted temperature: a = 4.797 Å and c = 6.592 Å (Materials Research Society Symposia Proceedings 646 N4.3.1, 2001; COD 1532204). The relaxed volume is 6.1% larger. In the measured cell, the relaxed fractional coordinates put every atom within 0.01 Å of its measured place."], "notes_on_the_results": {"notes": ["Relaxed NbSi₂: space group P6_222, 9 atoms in the primitive cell, 15.50 Å³ per atom, 5.33 g/cm³", "Neighbours: Nb has 10 Si (4 at 2.66, 4 at 2.80 and 2 at 2.90 Å) and 4 Nb at 3.31 Å. Si has 5 Si (2 at 2.60, 1 at 2.70 and 2 at 2.90 Å) and 5 Nb (2 at 2.66, 2 at 2.80 and 1 at 2.90 Å).", "Formation energy: −0.215 eV per atom, from bcc Nb (space group Im-3m) and Si (space group Fd-3m).", "Magnetism: no moments. No lower state came from starting with parallel or opposed spins.", "Band gap (BLYP): none, so it is a metal. The density of states at the Fermi level, averaged over about 0.1 eV, is 0.41 per eV per atom."]}, "run_times": {"this_calculation": ["BLYP single point, 10 runs: from 5 s (9 atoms, 294 k-points, spin-polarised, light settings) to 17 s (18 atoms, 147 k-points, spin-polarised, light settings) on 4 vCPUs, summing to 92 s.", "BLYP single point, 2 runs (18 atoms, 144 k-points, spin-polarised, light settings): 6 to 13 s each on 16 vCPUs.", "BLYP relaxation, 2 runs (9 atoms): 8 s (384 k-points, 7 steps) and 10 s (800 k-points, 4 steps) on 4 vCPUs (AMD EPYC).", "BLYP single point with band energies (9 atoms, 384 k-points, bands at 152 k-points): 10 s on 4 vCPUs (AMD EPYC).", "Together these used 13 vCPU-minutes."]}}